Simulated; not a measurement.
{"fragment": "SiHF3", "formula": "SiHF3", "face": "Mo(110)", "about": "Part of a network of reactions for the thermal atomic layer deposition of Mo on itself. The slab was cut from the crystal at rev-vdW-DF2's lattice (a = 3.149 Å), and is 6.7 Å thick, with its lowest 50% of atoms held. In rev-vdW-DF2's tests of this slab with Cl, CO and an adatom, a finer k-mesh than the energies' moved an energy of adsorption by up to 0.03 eV (1.5%), a wider cell (where the site was the same) by 0.02 eV (0.8%), and more held layers by 0.02 eV (0.9%), where the percentages are of those energies' mean size. ", "method": "Plane-wave PAW DFT. rev-vdW-DF2 made the structures and vibrations, from starts that learned potentials proposed, and r²SCAN+rVV10, optB88-vdW and RPBE are single points on those structures. optB88-vdW is close kin to rev-vdW-DF2, so their agreement shows little, and RPBE has no dispersion, so it binds large fragments too weakly. A star marks what is adsorbed. Each fragment is alone in its cell on a clean face, where a film that grows is crowded and rough. Energies are electronic, with no zero-point energy unless they say so. The slab is Mo64, with its lowest 32 atoms held, in a cell of 1.12 nm² by 27.5 Å, with a dipole correction. Its k-mesh is 2×2 shifted for structures and 3×3 for energies, which are extrapolated from a Gaussian smearing of 0.2 eV. Each energy had a search for lower electronic states. rev-vdW-DF2's also tested for a magnet, and the other methods have spin only where it found one. Free molecules and solids were relaxed in rev-vdW-DF2 too, in cells and meshes of their own, and each method has one cutoff for them and the slab. Atoms count as bonded within 1.22 times the sum of their covalent radii plus 0.1 Å, and hollows of different stacking aren't told apart. Wavenumbers are with the slab held still, so by the reduced mass the stretch of a bond to one of its atoms is too low, by up to about half where that atom is much the lighter.", "search": "The learned potential PET-MAD relaxed 56 starts, which were made by bringing the free molecule down onto the face, so a form that lies behind a barrier isn't among them. It then tried 32 changes to the lowest. Another learned potential relaxed 96 more starts. DFT relaxed 5 of the proposed structures.", "known_errors": ["Against 9 binding energies of H, O and small molecules on Ru, Rh and Ir, derived from measurements, the mean absolute error was 0.33 eV (29% of the mean size) in rev-vdW-DF2, 0.49 (43%) in r²SCAN+rVV10, 0.33 (29%) in optB88-vdW and 0.29 (25%) in RPBE. In rev-vdW-DF2, all of them were too strong. RPBE's error is mostly that of NH₃ and two alkanes, which it binds too weakly or not at all. In rev-vdW-DF2, 7 differences between them of over 0.2 eV (0.61 on average) were 25% off, and 100% had the right sign. So rev-vdW-DF2 missed our pass mark (0.2 eV and 25%, with differences under 50% off and 85% right in sign). Trends between faces are barely tested. No measured case had a halogen, a precursor or a large ligand, or was on Mo or a compound.", "A random 75 early fragments were searched again, about three times as hard and from another seed. In rev-vdW-DF2 that found a state over 0.1 eV lower (3% of a mean formation energy) in 6 of them, by at most 0.8 eV. The larger ones among them had had about 50 to 65 starts on PET-MAD, where later ones have 112."], "first_starts_that_became_something_else_on_PET-MAD": {"SiF3* + H*": 23}, "adsorption_energy_eV": {"reaction": "SiHF3(g) → SiHF3*", "rev-vdW-DF2": -0.22, "r²SCAN+rVV10": -0.34, "optB88-vdW": -0.29, "RPBE": 0.18, "range": "0.52 eV, 202% of their mean size (0.12 eV without RPBE)", "signs": "differ, but only by RPBE's"}, "formation_energy_eV": {"reaction": "3 HF(g) + SiH4(g) → SiHF3* + 3 H2(g)", "rev-vdW-DF2": -4.13, "r²SCAN+rVV10": -4.49, "optB88-vdW": -4.36, "RPBE": -3.34, "range": "1.15 eV, 28% of their mean size (0.36 eV without RPBE)", "signs": "agree"}, "desorption": {"about": "Whole, by detailed balance with an ideal gas, assuming that every collision sticks with no barrier, on 15 sites a nm². It may react sooner. The adsorbate's atoms vibrate harmonically on a rigid slab, with imaginary modes and those under 50 cm⁻¹ raised to that, which understates the entropy of what is loosely bound.", "°C": [200, 300, 400], "rev-vdW-DF2_zero_point_change_on_adsorbing_eV": 0.01, "free_energy_of_adsorption_at_10_Pa_eV": {"rev-vdW-DF2": [0.88, 1.09, 1.3], "r²SCAN+rVV10": [0.76, 0.98, 1.19], "optB88-vdW": [0.81, 1.02, 1.23]}, "log10_rate_constant_per_s": {"rev-vdW-DF2": [13.3, 13.5, 13.6], "r²SCAN+rVV10": [12.0, 12.5, 12.7], "optB88-vdW": [12.5, 12.9, 13.1], "range": [1.3, 1.0, 0.9]}, "unbound_at_this_structure_or_too_weakly_bound_for_a_rate_in": ["RPBE"]}, "in_rev-vdW-DF2": {"bonded": "no bond to the slab", "bonds_to_the_slab_Å": "none, and the nearest contact is 2.95 Å", "own_bonds_Å": {"F1–Si2": 1.58, "Si2–H3": 1.47, "Si2–F4": 1.6, "Si2–F5": 1.59}, "bader_charge_e": -0.1, "bader_charges_e": {"F1": -0.84, "Si2": 3.14, "H3": -0.65, "F4": -0.88, "F5": -0.87}, "work_function_eV": {"clean": 4.84, "with_it": 4.74}, "largest_move_of_a_slab_atom_Å": 0.01, "wavenumbers_cm-1": "16 20 31 47 55 63 276 291 387 770 781 799 907 939 2284", "structure_Å": "F1 0.00 0.00 5.19; Si2 -0.07 0.26 3.63; H3 -0.03 1.70 3.34; F4 1.15 -0.51 2.97; F5 -1.42 -0.40 3.10"}, "doubts": ["Some of these results are doubtful; see the notes after them."], "notes_on_the_results": {"doubts": ["In DFT 1 of its 5 starts didn't stay whole, and the lowest of those became SiF3* + H*, so this minimum may be a high and short-lived one, whose energy is no guide to how strongly the face binds it."]}, "run_times": ["a search for a fragment's poses with the learned potential PET-MAD (69 atoms): 163 s on 16 vCPUs (AMD EPYC).", "relaxations with a learned potential, and not DFT (69 atoms): 12 s on one shared H100.", "rev-vdW-DF2 relaxation of a slab, 6 runs (64 to 69 atoms): 29 to 267 s each on 16 vCPUs (AMD EPYC).", "rev-vdW-DF2 single point on a slab, with a search for lower electronic states, 3 runs (64 to 69 atoms): 26 to 284 s each on 16 vCPUs (AMD EPYC).", "r²SCAN+rVV10 single point on a slab, with a search for lower electronic states, 2 runs (64 to 69 atoms): 130 to 145 s each on 16 vCPUs (AMD EPYC).", "optB88-vdW single point on a slab, with a search for lower electronic states, 2 runs (64 to 69 atoms): 50 to 62 s each on 16 vCPUs (AMD EPYC).", "RPBE single point on a slab, with a search for lower electronic states, 2 runs (64 to 69 atoms): 35 s each on 16 vCPUs (AMD EPYC).", "rev-vdW-DF2 force constants of an adsorbate by finite differences in the DFT code (69 atoms): 335 s on 16 vCPUs (AMD EPYC)."]}